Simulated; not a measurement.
{"formula": "NaAg5Cl12", "space_group": "P-1", "property": "relaxed structure and formation energy", "method": {"name": "r²SCAN+rVV10", "program": "dft", "known_error": "On layered crystals in our tests, it missed measured formation enthalpies by 0.08 eV per atom and volumes by 1.9% on average. Its competing phases and elements may have used any of our builds. Put on one zero, their energies agreed within 0.13 meV per atom in nine of ten, but about one magnetic run in fifty ended in another state."}, "notes": ["The hull is built from a list of measured and predicted phases of these elements, in the same method. Most of those were relaxed by a learned potential and then loosely by DFT, which in a few left the potential's cell as it was.", "In our tests the cohesive energies of 22 transition metals missed by 0.4 eV per atom on average, and a compound carries its elements' errors in proportion.", "A label such as Ag1 counts that element's sites, in the structure's order.", "The formation energy is relative to bcc Na, fcc Ag and Cl₂ molecules.", "Our list of phases has no other structure of this formula, so none was compared.", "Without a U, the gap in r²SCAN+rVV10 of a compound with moments on an open d shell can be several times too narrow.", "r²SCAN+rVV10 can choose the wrong magnetic order, or give one to a crystal that really has none."], "caution": "Some of these results are doubtful; see the notes after them.", "structure": {"cell": {"a": 6.488, "b": 6.478, "c": 11.474, "alpha": 84.67, "beta": 79.44, "gamma": 66.66}, "sites": [["Na", "1a", 0, 0, 0], ["Ag", "1f", 0.5, 0, 0.5], ["Ag", "2i", 0.1653, 0.6691, 0.5044], ["Ag", "2i", 0.3315, 0.3318, 1], ["Cl", "2i", 0.0956, 0.3228, 0.8679], ["Cl", "2i", 0.1665, 0.3846, 0.3753], ["Cl", "2i", 0.1688, 0.955, 0.6299], ["Cl", "2i", 0.2754, 0.0495, 0.1316], ["Cl", "2i", 0.4102, 0.6312, 0.882], ["Cl", "2i", 0.4899, 0.7149, 0.375]], "relaxed_in": "r²SCAN+rVV10", "before_relaxation": {"source": "a calculated one from the Alexandria database", "space_group": "P-1", "cell": {"a": 6.728, "b": 6.733, "c": 12.21, "alpha": 86.3, "beta": 81.21, "gamma": 70.15}, "sites": [["Na", "1a", 0, 0, 0], ["Ag", "1f", 0.5, 0, 0.5], ["Ag", "2i", 0.1652, 0.6674, 0.5016], ["Ag", "2i", 0.3324, 0.3319, 0.9999], ["Cl", "2i", 0.098, 0.3138, 0.8768], ["Cl", "2i", 0.1476, 0.3903, 0.383], ["Cl", "2i", 0.1867, 0.945, 0.6187], ["Cl", "2i", 0.2782, 0.0611, 0.123], ["Cl", "2i", 0.4116, 0.6206, 0.8903], ["Cl", "2i", 0.4757, 0.7226, 0.3833]]}}, "values": {"formation_energy_eV_per_atom": -0.7, "energy_above_hull_meV_per_atom": 29, "cohesive_energy_eV_per_atom": 2.52, "band_gap_eV": 0.24, "density_g_per_cm3": 3.77, "volume_Å3_per_atom": 24.18, "magnetic_order": "antiferromagnetic", "kind_of_order_is_decided_in_this_method": false, "net_moment_μB_per_formula_unit": 0.0, "dimensions_of_bonding": 2, "is_polar": false, "nearest_neighbours_Å": {"Ag–Cl": 2.36, "Na–Cl": 2.67}, "neighbours": {"Na": "6 Cl (4 at 2.67 and 2 at 2.98 Å) [NaCl₆ octahedron, uneven bonds, angles 82 to 98°]", "Ag1 and Ag2": "6 Cl (4 at 2.45 to 2.48 and 2 at 3.02 to 3.06 Å) [AgCl₆ octahedron, uneven bonds, angles 85 to 96°]", "Ag3": "6 Cl (2 at 2.36, 2 at 2.43 and 2 at 3.03 Å) [AgCl₆ octahedron, uneven bonds, angles 83 to 96°]", "Cl1 and Cl4": "2 Ag (1 at 2.36 and 1 at 3.03 Å) and 1 Na at 2.67 Å", "Cl2, Cl3 and Cl6": "3 Ag (2 at 2.45 to 2.48 and 1 at 3.02 to 3.06 Å, the nearest two 93 to 95° apart)", "Cl5": "2 Ag at 2.43 Å (97° apart) and 1 Na at 2.98 Å"}, "shortest_distances_of_other_pairs_Å": {"Na–Ag": 3.59, "Ag–Ag": 3.6}, "lowest_mixture_of_other_formulas": [{"formula": "Ag3Cl5", "space_group": "C2/m", "share_of_atoms": 0.593, "formation_energy_eV_per_atom": -0.621, "structure_is_by_analogy": true}, {"formula": "NaAgCl3", "space_group": "P2_1/c", "share_of_atoms": 0.278, "formation_energy_eV_per_atom": -1.205, "structure_is_by_analogy": true}, {"formula": "Cl2", "space_group": "Cmce", "share_of_atoms": 0.13, "formation_energy_eV_per_atom": -0.207, "structure_is_from": "the Materials Project"}], "energy_above_that_mixture_meV_per_atom": 29}, "notes_on_the_results": {"notes": ["DFT reaches this structure both by itself and after a learned potential has taken the relaxation's first steps. No distortion of lower symmetry was looked for, except any that an order of spins or orbitals brings, so the crystal may be unstable against one.", "Through its 6 Cl, Na shares edges with 6 Ag. Through their 6 Cl, Ag1 and Ag2 each share edges with 6 Ag. Through its 6 Cl, Ag3 shares edges with 3 Na and 3 Ag.", "The strongest bonds, judged by their lengths, form layers and chains, and the shortest contact between those is Ag–Cl at 3.02 Å. That joins two of one kind of part, and not parts of different kinds.", "The magnetic order is undecided, since the lowest states are too close to rank with confidence.", "The gap depends on the order: in r²SCAN+rVV10 and on the same k-points, another state, with a net moment of 2.0 μB per formula unit, has no gap.", "Whether the band gap is direct is left open, since the calculated cell, of 36 atoms, is nearly 6 copies of a smaller one, whose bands it folds together."]}, "run_times": {"relaxation_and_ground_state": ["The learned potential PET-MAD, first guess at the structure, which DFT may not use (18 atoms): 28 s on 4 vCPUs (AMD EPYC).", "r²SCAN+rVV10 single point, 45 runs: from 11 s (18 atoms, 32 k-points, light settings) to 94 s (36 atoms, 16 k-points, spin-polarised, light settings) on 4 vCPUs, summing to 34 min.", "r²SCAN+rVV10 single point, 5 runs (spin-polarised): from 3 s (36 atoms, 16 k-points, light settings) to 4 s (18 atoms, 144 k-points) on one H100 GPU, summing to 18 s.", "r²SCAN+rVV10 single point, 7 runs (spin-polarised, light settings): from 10 s (18 atoms, 32 k-points) to 16 s (36 atoms, 16 k-points) on 16 vCPUs (AMD EPYC), summing to 81 s.", "r²SCAN+rVV10 relaxation, 6 runs (spin-polarised): from 45 s (18 atoms, 256 k-points, 2 steps) to 2.8 min (36 atoms, 128 k-points, 4 steps) on 16 vCPUs, summing to 7.3 min.", "r²SCAN+rVV10 relaxation, 2 runs (18 atoms, 24 k-points, spin-polarised): 40 s (2 steps) and 44 s (7 steps) on 4 vCPUs (Intel Xeon).", "r²SCAN+rVV10 relaxation (36 atoms, 128 k-points, spin-polarised, 2 steps): 6 s on one H100 GPU.", "r²SCAN+rVV10 single point (18 atoms, 32 k-points, spin-polarised, light settings): 2.4 min on 4 vCPUs (Intel Xeon Platinum 8488C).", "r²SCAN+rVV10 single point with band energies, 2 runs (36 atoms, 128 k-points, spin-polarised): 1.8 min (bands at 69 k-points) and 3.5 min (bands at 108 k-points) on 16 vCPUs (AMD EPYC).", "Together these used 6.3 vCPU-hours and 24 s of an H100."]}}